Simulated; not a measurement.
{"formula": "Ag3AsS4", "space_group": "I-42m", "property": "vacancy", "of": {"defect": "As vacancy", "charge": 0}, "method": {"name": "r²SCAN supercell, relaxed in a fixed cell", "program": "dft", "known_error": "In 25 pure metals the vacancy's energy was 0.3 eV from the measured one on average and up to 1.1 eV off, and five vacancies other than O's in compounds with a gap were 0.2 to 1.1 eV too low; no alloy or metallic compound was checked, and of magnetic compounds only two oxides, whose O vacancies were 0.3 and 0.9 eV too high."}, "notes": ["Only the neutral defect was calculated, though in a crystal with a gap a charged one may cost less.", "The remaining notes are on the crystal's structure and ground state.", "r²SCAN puts Cu's and Ag's filled d levels too high, so such a compound's gap is typically 0.6 to 1.1 eV too narrow, and can close."], "structure": {"cell": {"a": 5.726, "c": 11.098}, "sites": [["Ag", "2a", 0, 0, 0], ["Ag", "4d", 0, 0.5, 0.25], ["As", "2b", 0, 0, 0.5], ["S", "8i", 0.222, 0.222, 0.3851]], "relaxed_in": "r²SCAN", "starting_structure": "a calculated one from the Open Quantum Materials Database"}, "values": {"formation_energy_with_its_atom_put_in_its_element_eV": null, "element_as": null, "change_of_net_moment_muB": null}, "ground_state": {"method": "r²SCAN", "program": "dft", "energy_above_hull_meV_per_atom": 10, "magnetic_order": "none"}, "notes_on_the_results": {"notes": ["Its energy isn't settled. Of the 35 atoms over 5.5 Å away, it moves 1 by more than the 0.5 Å that is allowed. The largest such move is Ag's 0.50 Å, so the supercell may be too small for it, or the crystal unstable. In a supercell of 64 atoms that repeats every 11.5 Å, the calculation gave 2.13 eV for the vacancy, against black As (space group Cmce, not its usual form). That is after 0.39 eV was taken off, by an estimate, for electrons or holes that crowd the bands. The vacancy is set against the supercell relaxed without it, which lies 0.03 eV under the undistorted crystal. A lone vacancy's energy in this crystal may be very different, so nothing here counts as a value. A learned potential (PET-OMat) gave DFT its first guess. Five further starting structures for DFT had a new bond or two between the vacancy's anions, or one anion moved into the empty site. One of the second kind gave the lowest form. Its lead over the other forms may include the crystal's own gain.", "The remaining notes are on the crystal's structure and ground state.", "The crystal lies 10 meV per atom above another structure of this formula, a measured one (COD 1509825) in space group Pmn2_1."]}, "run_times": {"this_property": ["The learned potential PET-OMat, relaxations of a supercell with a vacancy (63 atoms, 1 defect position): 90 s on 16 vCPUs (AMD EPYC).", "r²SCAN relaxation in a fixed cell, 9 runs (9 k-points): from 44 s (63 atoms, spin-polarised, 5 steps) to 3.2 min (63 atoms, 14 steps) on 16 vCPUs, summing to 17 min.", "r²SCAN single point, 17 runs: from 25 s (63 atoms, 9 k-points, spin-polarised) to 3.8 min (63 atoms, 32 k-points) on 16 vCPUs, summing to 26 min.", "r²SCAN single point, 2 runs: 9 s (8 atoms, 72 k-points) and 76 s (63 atoms, 9 k-points) on 4 vCPUs (Intel Xeon).", "Together these used 12 vCPU-hours.", "Its runs, timed or not, include those on the perfect crystal, but not any shared ones behind its element's energy."]}}